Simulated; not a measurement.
{"formula": "KCdZn2(BO3)2F", "space_group": "P-31c", "property": "band gap under pressure", "method": {"name": "r²SCAN, from cells of slightly less and more volume with the shape and atoms relaxed, at 0 K", "program": "dft", "known_error": "In our tests of r²SCAN on nine mostly stiff crystals without moments, the gap's dE/d ln V was on average 1.0 eV from the measured one and its dE/dP 7 meV per GPa, though a soft crystal's error per GPa can be many times that."}, "notes": ["The remaining notes are on the crystal's structure and ground state.", "The gap in r²SCAN is typically 20 to 30% too narrow, by our tests."], "values": {"gap_slope_with_pressure_meV_per_GPa": 44.0, "gap_slope_with_log_volume_eV": -3.59, "least_direct_gap_slope_with_log_volume_eV": -2.36, "hydrostatic_bulk_modulus_GPa": 81.7}, "structure": {"cell": {"a": 5.026, "c": 15.094}, "sites": [["K", "2a", 0, 0, 0.25], ["Cd", "2b", 0, 0, 0], ["Zn", "4f", "1/3", "2/3", 0.1165], ["B", "4f", "1/3", "2/3", 0.5953], ["O", "12i", 0.0671, 0.3856, 0.5956], ["F", "2c", "1/3", "2/3", 0.25]], "relaxed_in": "r²SCAN", "starting_structure": "a measured one from the Crystallography Open Database"}, "ground_state": {"method": "r²SCAN", "program": "dft", "energy_above_hull_meV_per_atom": 0, "band_gap_eV": 3.39, "magnetic_order": "none"}, "notes_on_the_results": {"notes": ["With 2% less and more volume (steps of 0.02 in ln V), and the shape and atoms relaxed, the pressure changes by +1.70 and −1.57 GPa, which is a bulk modulus of 81.7 GPa. Each 1% of volume changes a by 0.16% and c by 0.68%.", "The r²SCAN gap changes by +71 meV when squeezed and by −73 meV when stretched, so dE/d ln V is −3.59 eV and dE/dP is 44.0 meV per GPa.", "The least direct gap changes by +46 meV when squeezed and by −49 meV when stretched, so its dE/d ln V is −2.36 eV and its dE/dP is 28.8 meV per GPa."]}, "run_times": {"this_property": ["r²SCAN relaxation in a fixed cell, 5 runs (26 atoms, 147 k-points): from 12 s (3 steps) to 20 s (6 steps) on 16 vCPUs (AMD EPYC), summing to 76 s.", "r²SCAN single point with band energies, 3 runs (26 atoms, 48 k-points, bands at 32 k-points): 11 s each on 16 vCPUs (AMD EPYC), summing to 33 s.", "Together these used 29 vCPU-minutes."]}}